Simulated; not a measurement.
{"property": "capture of carriers at a defect's level", "host": "silicon", "formula": "Si", "space_group": "Fd-3m", "defect": "In on a site of Si next to a vacancy of Si", "symbol": "In_Si–v_Si", "level": "(0/-1)", "series": ["Capture at the levels of In_Si–v_Si in silicon", "Capture at the (0/-1) level of In_Si in silicon, alone and with a neighbouring defect", "Capture at the (0/-1) level of v_Si in silicon, alone and with a neighbouring defect"], "method": "Every value is calculated by DFT, and not measured, in our plane-wave PAW DFT code. Each is under its method's name: the screened hybrid HSE06; DD-r²SCAN, which is r²SCAN with a share of 1/ε∞ = 0.089 of unscreened exact exchange; the middle-range hybrid HISS; or plain r²SCAN, whose gap is too narrow. The cell has 216 sites, on r²SCAN's lattice, with a shifted 2×2×2 k-mesh and smooth cutoffs centred on 300 eV (HSE06 and HISS) and 360 eV (DD-r²SCAN and r²SCAN). Each charge's start came from a search of many sites, shapes and spins in r²SCAN and HSE06, on an earlier build. HSE06 relaxed those starts. To find two states that a downhill path joins, one charge's structure is then given the other charge and relaxed. Each method relaxed both states at those spins, and followed each along the line through the minima, with closed shells kept unpolarised. Lower electronic states were searched for at both minima's structures, and not at the other points. The points take a looser SCF tolerance than the default, which moved a test's energy by under 0.2 meV. Where the carrier leaves its orbital on the defect, the difference of the two curves is extended as a straight line. Levels have Kumagai and Oba's correction (Phys. Rev. B 89, 195205), and count from that method's own band edges. Cross-sections follow Alkauskas, Yan and Van de Walle (Phys. Rev. B 90, 075202), on each method's anharmonic curves. All take HSE06's electron–phonon coupling with the bands within 26 meV of the edge, uncorrected for the cell's charge, and a point charge's Sommerfeld factor at HSE06's harmonic mean mass. That analysis is by our own code. There is no spin–orbit coupling, dispersion term, vibrational entropy or narrowing of the gap by vibrations.", "lab_check": {"result": "This kind missed most of the marks that were set before it was compared with measurements. Only its levels passed. The figures are HSE06's, mostly for Si, Ge and GaN, and no gate oxide or silicon nitride was checked.", "levels": "Passed in HSE06 and DD-r²SCAN, and missed in the other two. 55 of 57 were found, and missed by 0.13 eV on average (10% of the gap), and by up to 0.67. DD-r²SCAN's missed by 0.13, HISS's by 0.18 and r²SCAN's by 0.28. Differences within a host missed by 0.14 eV, which is 90% of their mean size, though those over 0.2 eV had the right sign in 93% of pairs. The only three in oxides (Ga₂O₃ and ZnO) were all about 0.4 eV too shallow (34 to 71% of their depth). HSE06's gaps of GaN and AlN are 8% too narrow, and the other hybrids' 5 to 16% too wide. Oxides' gaps may be further off.", "relaxation_energies": "Missed. 20 were too large by 0.17 eV on average (53% of the measured mean), as an offset and not a factor, and the other hybrids' were larger still. In GaN about 0.07 eV of that comes from how the measured ones are defined. Changes within a host were good to 28%, and those over 0.1 eV had the right sign in 96% of pairs. Ten phonon energies were 37% too low, largely as they leave out the ions beyond the cell.", "light": "Missed. All 16 energies were too low, by 0.45 eV on average (17%; DD-r²SCAN's missed by 12% and HISS's by 11%) and by up to 1.3 in ZnO, though changes over 0.2 eV within a host all had the right sign. Ten widths in GaN were within 11% on average, but their order was unreliable.", "cross_sections": "Missed badly. 30 of 44 got a value. The 16 that release under three times their relaxation energy were off by a median factor of 10, and by up to 10⁵. The other 14 were off by a median factor of about 6,000, and by up to 10¹⁰ or more, nearly all too low, as were all 7 at attractive centres.", "barriers": "Missed. The cross-sections' own had a value for only 11, which missed by 0.02 eV on average, or as much as their size. Of the 16 classical barriers on the curves, 8 were under 0.1 eV, and the rest were 0.12 to 2.3 eV. So a high barrier or a small cross-section here doesn't show that the real capture is slow."}, "known_error": "A random sample, of 69 levels of 25 defects, was repeated in HSE06 in a cell about twice as large, at one k-point. In gaps over 2 eV the levels moved by 0.3% of the gap on average, the relaxation energies by 1.5% of their mean and the barriers by 5% of theirs. In narrower gaps those were 1.3%, 7% and 27%, the last mostly in a few cases. Cross-sections typically moved under twofold, but at worst by over 10⁵ (in Ge). By the later, fuller set of those repeats, about one in nine distances between the minima, and one in seven Huang–Rhys factors, moved by 10% or more. Searching 26 crossings in all coordinates changed their barriers by about 20% of their mean, and lowered 5 by over 0.1 eV. In a small cell, VASP's HSE06 repeated 172 sums of the two relaxation energies to 0.3% of their mean in the wider gaps, and to 0.5% in the narrower. In one more it ended in another electronic state, and was 55% higher. A barrier that rests on an extended curve is rough. Searching 61 defects again, with three times the random moves, found a lower state at 7 of their 183 stable charges (4%).", "definitions": "Q is the mass-weighted distance along the straight line from the higher charge's minimum (x = 0) to the lower's (x = 1). A charge's relaxation energy is its energy at the other's structure above its own minimum. Its phonon energy is from the cell's curvature along Q about that minimum, and its Huang–Rhys factor counts the phonons in its relaxation. A barrier on the curves is the least classical energy at which the two states meet, with the carrier at its band's edge. Tunnelling or a crossing off the line can make a real activation energy far lower, and a repulsive centre's field adds to it. Marcus's is (released − λ)²/4λ, for the mean relaxation energy λ, where the two are within twofold. A capture is inverted if it releases more than the final charge's relaxation energy. Light's energies are vertical ones, between the level and that band's edge. They're given where they lie in the gap and both charges keep the carrier on the defect, and don't show that it glows. A width is at half height, for a Gaussian. It takes one vibration along the line for all those in the cell, and so is narrower than they would give wherever soft and stiff ones both take part. A cross-section is for direct capture by many phonons alone, into one final structure, and is the coefficient over √(3kT/m), with the density-of-states mass. It leaves out capture through excited or hydrogen-like states, other vibrations, Auger capture and light, so a real one can be far larger. The carrier is taken to be in its band, though many oxides trap holes by themselves. A host's atom between the sites, with an empty site beside it, has sometimes just swung aside by about 1 Å, with its bonds whole. A small v is a vacancy.", "notes_with_values_in_HSE06_unless_they_name_another_method": ["Some of these results are doubtful; see the notes after them."], "band_gap_eV": {"HSE06": 1.14, "DD-r²SCAN": 1.15, "HISS": 1.42, "r²SCAN": 0.77}, "level_above_valence_band_eV": {"HSE06": 0.59, "DD-r²SCAN": 0.57, "HISS": 0.69, "r²SCAN": 0.47}, "distance_between_the_minima_u½Å": {"HSE06": 0.69, "DD-r²SCAN": 0.66, "HISS": 2.15, "r²SCAN": 0.42}, "longest_move_of_an_atom_Å": {"HSE06": 0.03, "DD-r²SCAN": 0.03, "HISS": 0.19, "r²SCAN": 0.02}, "states": [{"charge": 0, "net_spin_μB": 1, "structure_in_HSE06": "One In lies between the sites, with 6 Si at 2.85 to 2.86 Å. A 4-fold site of Si is empty, 1.18 Å from the In. A 4-fold site of Si is empty, 1.18 Å from the In. The two empty sites are 2.36 Å apart.", "relaxation_energy_eV": {"HSE06": 0.03, "DD-r²SCAN": 0.03, "HISS": 0.05, "r²SCAN": 0.02}, "phonon_energy_meV": {"HSE06": 24, "DD-r²SCAN": 25, "HISS": 9, "r²SCAN": 30}, "Huang_Rhys_factor": {"HSE06": 1.3, "DD-r²SCAN": 1.2, "HISS": 5.6, "r²SCAN": 0.63}}, {"charge": -1, "net_spin_μB": 2, "structure_in_HSE06": "One In lies between the sites, with 6 Si at 2.84 Å. A 4-fold site of Si is empty, 1.18 Å from the In. A 4-fold site of Si is empty, 1.18 Å from the In. The two empty sites are 2.36 Å apart.", "relaxation_energy_eV": {"HSE06": 0.04, "DD-r²SCAN": 0.03, "HISS": 0.05, "r²SCAN": 0.02}, "phonon_energy_meV": {"HSE06": 25, "DD-r²SCAN": 26, "HISS": 11, "r²SCAN": 31}, "Huang_Rhys_factor": {"HSE06": 1.4, "DD-r²SCAN": 1.3, "HISS": 4.4, "r²SCAN": 0.65}}], "electron_capture": {"reaction": "In_Si–v_Si(0) + e⁻ → In_Si–v_Si(-1)", "centre": "neutral", "energy_released_eV": {"HSE06": 0.55, "DD-r²SCAN": 0.57, "HISS": 0.73, "r²SCAN": 0.3}, "barrier_rests_on_an_extended_curve_in": "HISS", "barrier_on_the_curves_eV": {"HSE06": 1.61, "DD-r²SCAN": 1.95, "HISS": "over 2.5", "r²SCAN": 0.88}, "Marcus's_barrier_eV": {"HSE06": 1.91, "DD-r²SCAN": 2.28, "HISS": 2.4, "r²SCAN": 1.04}, "emitted_light_eV": {"HSE06": 0.51, "DD-r²SCAN": 0.54, "HISS": 0.68, "r²SCAN": 0.28}, "its_width_at_0_K_eV": {"HSE06": 0.07, "DD-r²SCAN": 0.07, "HISS": 0.04, "r²SCAN": 0.06}, "absorbed_light_that_frees_the_carrier_eV": {"HSE06": 0.58, "DD-r²SCAN": 0.6, "HISS": 0.78, "r²SCAN": 0.32}, "doubts_on_the_cross_section": "In HSE06 the capture releases over three times its relaxation energy, where one vibration gives far too little, and other routes usually take over.", "direct_multiphonon_cross_section_at_300_K_cm²": {"HSE06": "under 1e-24", "DD-r²SCAN": "under 1e-24", "HISS": "under 1e-24", "r²SCAN": 4.9e-21}, "in_HSE06": {"coupling_eV_per_u½Å": 0.0065, "coupling_taken_at": "In_Si–v_Si(-1)", "Sommerfeld_factor_at_300_K": 1.0}}, "hole_capture": {"reaction": "In_Si–v_Si(-1) + h⁺ → In_Si–v_Si(0)", "centre": "attractive", "energy_released_eV": {"HSE06": 0.59, "DD-r²SCAN": 0.57, "HISS": 0.69, "r²SCAN": 0.47}, "barrier_rests_on_an_extended_curve_in": "HISS and r²SCAN", "barrier_on_the_curves_eV": {"HSE06": "not found, as the level stops moving", "DD-r²SCAN": "not found, as the level stops moving", "HISS": "over 2.5", "r²SCAN": "over 2.5"}, "Marcus's_barrier_eV": {"HSE06": 2.25, "DD-r²SCAN": 2.28, "HISS": 2.12, "r²SCAN": "over 2.5"}, "emitted_light_eV": {"HSE06": 0.56, "DD-r²SCAN": 0.54, "HISS": 0.64, "r²SCAN": 0.45}, "its_width_at_0_K_eV": {"HSE06": 0.06, "DD-r²SCAN": 0.06, "HISS": 0.05, "r²SCAN": 0.06}, "absorbed_light_that_frees_the_carrier_eV": {"HSE06": 0.63, "DD-r²SCAN": 0.61, "HISS": 0.73, "r²SCAN": 0.49}, "doubts_on_the_cross_section": "An attractive centre often captures much faster through its hydrogen-like states.", "direct_multiphonon_cross_section_at_300_K_cm²": {"HISS": "under 1e-24", "r²SCAN": "under 1e-24"}, "in_HSE06": {"coupling_eV_per_u½Å": 0.018, "coupling_taken_at": "In_Si–v_Si(0)", "Sommerfeld_factor_at_300_K": 6.9}}, "agreement_between_methods": {"the_level_lies": {"in the gap's upper half": "HSE06 and r²SCAN", "in the gap's lower half": "DD-r²SCAN and HISS"}, "the_lower_barrier_on_the_curves_is": {"neither, within 0.05 eV or both too high": "HISS", "the electron's": "r²SCAN"}, "the_electron's_capture_is": {"inverted": "HSE06, DD-r²SCAN, HISS and r²SCAN"}, "the_hole's_capture_is": {"inverted": "HSE06, DD-r²SCAN, HISS and r²SCAN"}, "range_of_λ_among_the_hybrids_as_percent_of_its_mean": 42}, "atoms_in_HSE06": {"orbital_that_takes_the_carrier": "By Löwdin's projections at x = 0.5 and one k-point, which can make like atoms differ, it has 18% on Si4 (mostly p), 18% on Si3 (mostly p), 5% on Si6 (mostly p) and 5% on Si5 (mostly p), and 14% on the half of the atoms that is furthest from the defect.", "bonds_and_near_distances_that_change_most_Å_from_0_to_-1": ["Si4–Si2 3.812 → 3.781", "Si1–Si5 3.811 → 3.780", "Si1–Si3 3.811 → 3.781", "Si6–In1 2.862 → 2.839", "Si3–In1 2.859 → 2.837", "Si4–In1 2.862 → 2.840", "Si5–In1 2.860 → 2.838", "Si2–In1 2.854 → 2.839", "Si8–Si7 2.364 → 2.351"], "shortest_distances_between_a_vacancy's_neighbours_Å": ["Si–In 2.85 → 2.84 (3.85 in the perfect crystal)", "Si–In 2.86 → 2.84 (3.85 in the perfect crystal)", "Si–In 2.86 → 2.84 (3.85 in the perfect crystal)", "Si–Si 3.79 → 3.78 (3.85 in the perfect crystal)", "Si–Si 3.79 → 3.78 (3.85 in the perfect crystal)", "Si–Si 3.81 → 3.78 (3.85 in the perfect crystal)"], "columns": "atom | place at x = 0, in Å from the defect's middle | move to x = 1, in Å | moments at x = 0 and 1, in μB", "nearest_atoms": ["In1 | 0.00 0.00 0.00 | 0.00 0.00 0.00 | 0.03 0.06", "Si1 | 0.74 1.95 1.95 | 0.00 -0.01 -0.01 | 0.15 0.17", "Si2 | -0.74 -1.95 -1.95 | 0.00 0.01 0.01 | 0.16 0.17", "Si3 | -1.97 -0.74 1.94 | 0.03 0.00 0.00 | 0.06 0.17", "Si4 | 1.97 0.74 -1.94 | -0.03 0.00 0.00 | 0.06 0.17", "Si5 | -1.97 1.94 -0.74 | 0.03 0.00 0.00 | 0.06 0.17", "Si6 | 1.97 -1.94 0.74 | -0.03 0.00 0.00 | 0.06 0.17", "Si7 | 0.67 -3.40 2.05 | 0.01 -0.01 0.02 | 0.00 0.02", "Si8 | 2.04 -4.77 3.41 | 0.00 -0.01 0.01 | 0.00 0.02"]}, "curves_in_HSE06": {"columns": "x | Q in u½Å | the cell's energy in eV above its own minimum, of In_Si–v_Si(0) | of In_Si–v_Si(-1). Brackets mark a point that the curve leaves out, as one charge's electrons are changing their state there or before it, and a dash one that wasn't obtained.", "points": ["-8.67 | -5.98 | 2.595 | 3.267", "-6.35 | -4.38 | 1.397 | 1.912", "-4.16 | -2.87 | 0.601 | 0.953", "-2.04 | -1.41 | 0.143 | 0.333", "0.00 | 0.00 | 0.000 | 0.036", "0.25 | 0.17 | 0.002 | 0.020", "0.50 | 0.34 | 0.008 | 0.009", "0.75 | 0.52 | 0.019 | 0.002", "1.00 | 0.69 | 0.033 | 0.000", "2.96 | 2.04 | (0.223) | 0.141", "5.04 | 3.47 | – | 0.602", "7.15 | 4.92 | – | 1.402", "9.35 | 6.44 | – | 2.601"]}, "host_crystal": {"primitive_cell_Å": ["0.0000 2.7221 -2.7221", "-2.7221 -2.7221 0.0000", "0.0000 2.7221 2.7221"], "supercell_matrix": [[-3, -6, -3], [-3, 0, 3], [-3, 0, -3]], "nearest_image_Å": 16.3, "means_over_directions_in_HSE06": {"optical_permittivity": 11.22, "static_permittivity": 11.2}, "masses_of_one_band_and_valley_in_HSE06": {"electron": {"density_of_states": 0.32, "harmonic_mean": 0.26}, "hole": {"density_of_states": 0.57, "harmonic_mean": 0.22}}}, "notes_on_the_results": {"notes_with_values_in_HSE06_unless_they_name_another_method": ["In In_Si–v_Si(0), In has left its site.", "In In_Si–v_Si(-1), In has left its site.", "In_Si–v_Si(-1) has parallel spins that are shared among several atoms, which a hybrid's single determinant may favour too much.", "In HSE06 and DD-r²SCAN the level stops moving along the line before it reaches the valence band. An excited state, which an extended curve may follow, or other motions could still take it there, so this doesn't show that holes are captured slowly."]}, "run_times": ["HSE06 relaxation and search for lower electronic states in our DFT code, 3 runs (215 atoms): 36 to 39 s each on one H200.", "HSE06 in our DFT code: both charges' relaxations, the points of both curves, and the searches for lower electronic states (215 atoms): 282 s on one H200.", "HSE06 relaxation of the perfect supercell, and band edges in the primitive cell, in our DFT code (216 atoms): 23 s on one H200.", "HSE06 electron–phonon couplings with the band edges in our DFT code (215 atoms): 277 s on one H200.", "DD-r²SCAN in our DFT code: both charges' relaxations, the points of both curves, and the searches for lower electronic states (215 atoms): 435 s on one H200.", "DD-r²SCAN relaxation of the perfect supercell, and band edges in the primitive cell, in our DFT code (216 atoms): 19 s on one H200.", "HISS in our DFT code: both charges' relaxations, the points of both curves, and the searches for lower electronic states (215 atoms): 407 s on one H200.", "HISS relaxation of the perfect supercell, and band edges in the primitive cell, in our DFT code (216 atoms): 29 s on one H100.", "r²SCAN in our DFT code: both charges' relaxations, the points of both curves, and the searches for lower electronic states (215 atoms): 1,606 s on 32 vCPUs (AMD EPYC).", "r²SCAN relaxation of the perfect supercell, and band edges in the primitive cell, in our DFT code (216 atoms): 34 s on 32 vCPUs (AMD EPYC)."]}